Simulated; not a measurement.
{"formula": "CaMgGa", "space_group": "Pnma", "property": "electric field gradients and quadrupole couplings", "method": {"name": "r²SCAN", "program": "dft", "known_error": "In our tests on 74 crystals, 83 quadrupole couplings of various elements lay typically 10% from the measured ones, and within 25% four times in five, though small ones can be far off."}, "notes": ["The gradients are for atoms at rest. Vzz is the tensor's principal value of largest size. A coupling is the size of eQVzz/h, for the isotope's tabulated quadrupole moment Q (Stone, IAEA, INDC(NDS)-0833, 2021)."], "caution": "Some of these results are doubtful; see the notes after them.", "values": {"sites": {"Ca": {"Vzz_1e21_V_per_m2": 1.13, "asymmetry": 0.27, "isotope": "43Ca", "quadrupole_coupling_size_MHz": 1.11, "highest_NQR_line_MHz": 0.236}, "Mg": {"Vzz_1e21_V_per_m2": 0.48, "asymmetry": 0.53, "isotope": "25Mg", "quadrupole_coupling_size_MHz": 2.31, "highest_NQR_line_MHz": 0.661}, "Ga": {"Vzz_1e21_V_per_m2": 3.32, "asymmetry": 0.72, "Vzz_axis": "at 62° to its shortest bond (to Mg)", "isotope": "69Ga", "quadrupole_coupling_size_MHz": 13.7, "highest_NQR_line_MHz": 7.44}}}, "structure": {"cell": {"a": 7.55, "b": 4.564, "c": 8.485}, "sites": [["Ca", "4c", 0.0163, 0.25, 0.1831], ["Mg", "4c", 0.1499, 0.25, 0.5615], ["Ga", "4c", 0.2774, 0.25, 0.8822]], "relaxed_in": "r²SCAN", "starting_structure": "a calculated one from the Alexandria database"}, "ground_state": {"method": "r²SCAN", "program": "dft", "energy_above_hull_meV_per_atom": 0, "magnetic_order": "none"}, "notes_on_the_results": {"notes": ["By Löwdin's projections, Ga's p orbital along the axis of Vzz holds 1.04 electrons, and the two across it 1.11 each on average. These counts move charge from anions to cations, so they compare only between sites with like neighbours, and to about 0.03 electron. In our tests an imbalance of under 0.2 electron followed the gradient poorly.", "At Ca and Mg, a coarser mesh of k-points may change the gradient by up to a quarter, or by 0.04 × 10²¹ V/m² where it is small."]}, "run_times": {"this_property": ["r²SCAN single point with electric field gradients, 2 runs (12 atoms): 7 s (600 k-points) and 7 s (320 k-points) on 16 vCPUs (AMD EPYC).", "r²SCAN single point (12 atoms, 320 k-points): 9 s on 16 vCPUs (AMD EPYC).", "Together these used 6.1 vCPU-minutes."]}}